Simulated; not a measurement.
{"formula": "BaTe2O6", "space_group": "Cmcm", "property": "surface energy and band edges", "of": {"face": "(1 1 0)", "termination": "O (out of BaO), with Te at 0.73 Å, 2 O at 1.98 Å, Ba (out of BaO) at 2.30 Å and 2 O at 3.06 Å beneath it as cut"}, "method": {"name": "r²SCAN on a slab, with HSE06 for the band edges that are marked so", "program": "dft", "known_error": "In our tests on ten faces, ionisation energies were on average 0.4 eV off in HSE06 and 0.8 in r²SCAN, and up to 1.1 and 1.7 too low (MgO), and seven faces' affinities 0.3 and 0.4 eV off on average, and up to 0.9 and 1.2; the surface energy is untested."}, "notes": ["The cut isn't flat, but goes round some atoms.", "The cut breaks 11.6 Ba–O (2.88 to 3.02 Å) and 7.7 Te–O (2.13 Å) bonds per nm², for the two new faces together.", "The slab is bare and stoichiometric. A learned potential (PET-OMat) chose its cut and starting positions, from which r²SCAN relaxed it, with its middle held. A reconstruction may have been missed.", "The values leave out spin–orbit coupling.", "The remaining notes are on the crystal's structure and ground state.", "The gap in r²SCAN is typically 20 to 30% too narrow, by our tests."], "structure": {"cell": {"a": 5.598, "b": 12.87, "c": 7.363}, "sites": [["Ba", "4c", 0, 0.2796, 0.25], ["Te", "4a", 0, 0, 0], ["Te", "4c", 0, 0.5852, 0.25], ["O", "4c", 0, 0.7272, 0.25], ["O", "4c", 0, 0.953, 0.25], ["O", "16h", 0.2362, 0.1051, 0.0449]], "relaxed_in": "r²SCAN", "starting_structure": "a calculated one from the Materials Project", "slab": {"atoms": 72, "thickness_A": 20.5, "surface_cell": {"a": 7.02, "b": 7.36, "gamma": 90.0}}}, "values": {"surface_energy_J_per_m2": 0.6, "ionisation_energy_eV": 5.99, "electron_affinity_eV": 3.47, "ionisation_energy_hse06_eV": 6.52, "electron_affinity_hse06_eV": 3.19, "gap_at_face_eV": 2.52, "tensile_surface_stress_averaged_over_directions_N_per_m": 1.1, "outer_atoms_move_out_from_slab_middle_A": {"O": -0.21}}, "ground_state": {"method": "r²SCAN", "program": "dft", "energy_above_hull_meV_per_atom": 0, "magnetic_order": "none"}, "run_times": {"this_property": ["The learned potential PET-OMat, first guess at the structure, which DFT may not use (18 atoms): 8 s on 4 vCPUs (Intel Xeon).", "The learned potential PET-OMat, screening and relaxations of candidate slabs, 3 runs (at most 128 atoms): from 96 s (1 face) to 13 min (13 faces) on 16 vCPUs, summing to 20 min.", "r²SCAN relaxation in a fixed cell, 2 runs (cell with vacuum, 11 steps): 5 s (54 atoms, 9 k-points) and 7 s (72 atoms, 6 k-points) on one H100 GPU.", "r²SCAN relaxation in a fixed cell, 4 runs (cell with vacuum): from 20 s (36 atoms, 9 k-points, 8 steps) to 2.5 min (108 atoms, 6 k-points, 12 steps) on 16 vCPUs (AMD EPYC), summing to 4.4 min.", "r²SCAN single point, 8 runs: from 13 s (54 atoms, 9 k-points, cell with vacuum) to 9.3 min (108 atoms, 48 k-points, cell with vacuum) on 16 vCPUs (AMD EPYC), summing to 14 min.", "r²SCAN single point, 6 runs: from 5 s (18 atoms, 45 k-points) to 45 s (54 atoms, 4 k-points, cell with vacuum) on 4 vCPUs (AMD EPYC), summing to 2.3 min.", "r²SCAN single point with band energies, 3 runs (cell with vacuum): from 44 s (72 atoms, 9 k-points, bands at 16 k-points) to 3.3 min (108 atoms, 6 k-points, bands at 17 k-points) on 16 vCPUs (AMD EPYC), summing to 4.8 min.", "r²SCAN single point with band energies, 2 runs (18 atoms, bands at 1 k-point): 9 s (36 k-points) and 10 s (45 k-points) on 4 vCPUs (AMD EPYC).", "HSE06 single point with band energies (18 atoms, 45 k-points, bands at 2 k-points): 26 s on 16 vCPUs (AMD EPYC).", "HSE06 single point, 2 runs (cell with vacuum): 5.4 min (36 atoms, 6 k-points) and 28 min (54 atoms, 4 k-points) on 16 vCPUs (AMD EPYC).", "Together these used 21 vCPU-hours and 11 s of an H100.", "These runs were for 3 cuts of its faces together."]}}